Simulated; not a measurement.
{"formula": "Mg4ZnO5", "space_group": "C2/m", "property": "point defect", "of": {"defect": "Mg vacancy", "site": ["Mg", "4i", 0.2017, 0, 0.7996]}, "method": {"name": "r²SCAN supercell at one k-point, searched from several starting structures in PBEsol, corrected for its size, and set against HSE06's band edges", "program": "VASP 6.6.1, with our DFT code for the band edges and the permittivity, and pydefect 0.10.1 for the correction", "known_error": "This sort of defect wasn't checked systematically, but donors' levels deeper than 0.1 eV were 0.4 eV from measured ones on average, and anion vacancies' 0.6 eV, and localised holes were up to 0.8 eV too deep; formation energies were 0.5 eV off for Schottky and Frenkel pairs, nearly all in halides, and a like calculation of neutral oxygen vacancies was 0.8 eV off."}, "notes": ["At a charge of 0 or above, the vacancy's holes can bond the anions around it in many ways. So further starting structures brought those anions together, or moved one towards the empty site. The most promising new structures, if any, were also relaxed in r²SCAN, and count where it finds them clearly lower. A still lower one isn't ruled out.", "The remaining notes are on the crystal's structure and ground state.", "The gap in r²SCAN is typically 20 to 30% too narrow, by our tests."], "caution": "Some of these results are doubtful; see the notes after them.", "structure": {"cell": {"a": 9.89, "b": 2.984, "c": 7.304, "beta": 119.53}, "sites": [["Mg", "4i", 0.2017, 0, 0.7996], ["Mg", "4i", 0.4016, 0, 0.602], ["Zn", "2a", 0, 0, 0], ["O", "2c", 0, 0, 0.5], ["O", "4i", 0.2013, 0, 0.303], ["O", "4i", 0.3974, 0, 0.1022]], "relaxed_in": "r²SCAN", "starting_structure": "a calculated one from the Alexandria database"}, "values": {"host_band_gap_eV": 5.4, "stable_charges": null, "transition_levels": [{"charges": "0/-1", "above_valence_band_eV": null, "below_conduction_band_eV": null}, {"charges": "-1/-2", "above_valence_band_eV": 1.65, "below_conduction_band_eV": 3.75, "kind": "hole localised at the defect"}], "formation_energy_with_fermi_level_at_valence_band_top_eV": {"+2": 3.71, "0": null, "-1": 4.62, "-2": 6.27}, "formation_energy_with_fermi_level_in_mid_gap_eV": 0.87, "growth_for_these_energies": {"favours_the_defect": "most", "chemical_potentials_from_elements_at_0_K_eV": {"Mg": -4.85}, "in_equilibrium_with": ["the phases into which the crystal would decompose, in its place", "O₂ gas at 1000 K and 1 bar", "solid MgO from the Materials Project"]}, "opposite_growth": {"chemical_potentials_from_elements_at_0_K_eV": {"Mg": -2.67}, "in_equilibrium_with": ["the phases into which the crystal would decompose, in its place", "elemental Zn", "solid MgO from the Materials Project", "solid ZnO from the Materials Project"], "adds_to_formation_energy_eV": 2.17}, "unpaired_electrons": {"-1": 1, "-2": 0}, "capture_of_a_carrier": {"charge_before": -1, "captures": "electron", "zero_phonon_line_eV": 3.75, "relaxation_energy_eV": 0.85, "mean_phonon_energy_meV": 71, "huang_rhys_factor": 12.0, "classical_barrier_to_nonradiative_capture_eV": 2.46, "emission_peak_if_radiative_eV": 2.89, "emission_width_at_300_K_eV": 0.62}}, "ground_state": {"method": "r²SCAN", "program": "our DFT code", "energy_above_hull_meV_per_atom": 18, "magnetic_order": "none"}, "notes_on_the_results": {"notes": ["Charges from +2 to −2 were calculated, in a supercell of 100 atoms whose images lie 9.9 Å apart. There, at one mean-value k-point, away from Γ, VASP relaxed 38 defect structures with PBEsol, and then, with r²SCAN, the best at each charge that the defect held. A relaxation stops, often at its first step in the second functional, once it is predicted to gain under 4 meV more in the first or 8 meV in the second, and that gain is counted. One that runs out of steps may have up to 50 meV left. The size correction (after Kumagai and Oba) uses a static permittivity of 11.5 to 12.3 by axis. Of two sites it is on the one that is lowest at a charge of −2, by 0.09 eV in PBEsol. Its other charges were started only there, and on another site its levels may differ.", "Aligned by the mean electrostatic potential, HSE06's valence-band top lies 0.93 eV below r²SCAN's, and its conduction-band bottom 0.14 eV above r²SCAN's, whose gap is 4.33 eV with the supercell's settings. Unless it is said below, a deep level stays put while those edges move, so its depth changes by that edge's shift.", "The level (0/−1) isn't given: a further hole may well be held like the one before it, but this method can't show how deeply. At the level (−1/−2) the hole is localised on and around one O (one with 3 Mg and 2 Zn neighbours). Its energy is taken from the orbital that it empties, in the distorted cell with that orbital filled, since r²SCAN would spread it out, and moves with the valence-band top from r²SCAN to HSE06.", "At a charge of −2, its 6 nearest O (at first 2.10 Å away) move about 0.15 Å outwards. At a charge of +2, one O atom nearby moves 1.7 Å, into the empty site, and then has 2 O at 1.50 Å. At a charge of −1 the defect has the localised hole. 38% of its orbital is on one O, with 29% on one Zn nearby. The O's 2 bonds to Zn, of 2.01 to 2.06 Å, change by between −0.05 and +0.11 Å, and its 3 bonds to Mg, of 2.06 Å, lengthen by 0.06 Å.", "These energies put the crystal 18 meV per atom above its competing phases of other formulas, which is within the functional's error, so it is taken as level with them, which narrows the chemical potentials' range or fixes them.", "At a charge of −1 the defect can capture an electron from the conduction-band bottom, which frees 3.75 eV. The atoms then move, by 1.2 amu^½ Å in mass-weighted distance, and give 0.85 eV to phonons, so the emission peaks at 2.89 eV. Of that relaxation, 0.37 eV is the correction for the cell's size, mostly for the ions' polarisation beyond it. The motion and its forces are only those within the cell. By the forces that set off that motion, the phonons' mean energy is 71 meV, and so the Huang–Rhys factor is 12. That makes the band 0.58 eV wide at half its height in the cold, and 0.62 eV at 300 K. The two states' parabolas cross 2.5 eV up, which is the classical barrier to capture without light. Any error in HSE06's gap passes into these energies. Stiff modes rule the phonons' mean energy, so the Huang–Rhys factor is a lower bound. In our tests in GaN, this method's emission peaks were 0.15 to 0.9 eV too low.", "These further numbers aren't settled. A state at a charge of +1 isn't counted, since this method can't put a further, loosely held hole on the same footing as the trapped first one. If it is counted, then by r²SCAN's own states, at +2, +1, 0 and −2, without the trapped one, (+2/+1) lies 0.63 eV above the valence-band top, and (+1/−2) lies 0.64 eV above the valence-band top.", "The charge +1 came out stable among r²SCAN's own states, so the level that skips it may be false. By this method a hole also traps itself in the perfect crystal, by 0.56 eV, so no more than the rest of its depth binds it to the defect. Whether a charge more positive than 0 is stable isn't known, since that turns on an energy that this method can't give.", "These numbers aren't settled, and are only for information. The charges that came out stable are +2, −1 and −2. With the Fermi level at the valence-band top, the formation energy came out at 4.50 eV or less at a charge of 0. A bound isn't a run's energy, but that of the next charge with a weakly bound carrier added. Counted from the valence-band top, the runs put the level (+2/−1) at 0.30 eV.", "O₂ is taken as no richer than at 1000 K and 1 bar, and all else is at 0 K. With the Fermi level less than 2.26 eV below the conduction-band bottom its energy is below zero, so it would form until it had pushed the Fermi level back.", "Only the nearest neighbours are listed, so longer bonds may be left out. HSE06 often makes so wide a gap too narrow, by a few tenths of an eV or, in the widest, by over 2 eV, so levels may lie further from one edge or both than is given, and one just inside the true gap may be missed. The edges' error also passes into the formation energies of charged states, and of those with a shallow or localised carrier."]}, "run_times": {"this_property": ["Our DFT code, r²SCAN single point (10 atoms, 108 k-points): 5 s on 4 vCPUs (Intel Xeon 6975P-C).", "Our DFT code, HSE06 single point with band energies (10 atoms, 81 k-points, bands at 4 k-points): 25 s on 16 vCPUs (AMD EPYC).", "Our DFT code, r²SCAN single point with band energies (10 atoms, 225 k-points, bands at 4 k-points): 6 s on 4 vCPUs (AMD EPYC 9R45).", "Our DFT code, r²SCAN DFPT Γ-point phonons, permittivity and Born charges with their ground state (10 atoms, 108 k-points, further k-points of its own for the field's response): 68 s on 4 vCPUs (Intel Xeon Platinum 8488C).", "pydefect, finite-size charge corrections, 30 runs: 2 to 5 s each on 4 vCPUs, summing to 69 s.", "Its runs, timed or not, include those on the perfect crystal, and any on an element, but not those behind its hull of competing phases."]}}